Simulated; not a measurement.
{"formula": "Pt2CuAu6", "space_group": "C2/m", "property": "Bader charges", "method": {"name": "r²SCAN, with Bader's analysis of the density", "program": "our DFT code", "known_error": "In our tests on over 100 crystals, our DFT code's and VASP's mean charges of an element differed by 0.01 e in the median, and by about 0.3 e at most, in perchlorates, where our DFT code's match a calculation with all the electrons."}, "notes": ["Sites are numbered by element in the order of the structure's list, and are given only where an element's atoms differ by 0.05 e or more.", "A Bader charge is not an oxidation state: in a salt it's usually smaller, and in an alloy it also counts how the atoms share the space.", "Our own script averages the atoms' charges, and gives any maximum of the density on a bond between two like atoms of a non-metal or metalloid to those atoms.", "Electrons between the atoms, as in an electride, count as an atom's unless the density has a maximum there.", "The values leave out spin–orbit coupling."], "structure": {"cell": {"a": 8.924, "b": 4.046, "c": 8.553, "beta": 107.45}, "sites": [["Pt", "4i", 0.3348, 0, 0.4466], ["Cu", "2a", 0, 0, 0], ["Au", "4i", 0.002, 0, 0.3312], ["Au", "4i", 0.3339, 0, 0.78], ["Au", "4i", 0.3348, 0, 0.1076]], "relaxed_in": "r²SCAN", "starting_structure": "a calculated one from the Alexandria database"}, "values": {"mean_charges_e": {"Pt": -0.08, "Cu": 0.45, "Au": -0.05}, "charges_of_unlike_sites_e": {"Au1": -0.01, "Au2": -0.04, "Au3": -0.09}, "mean_basin_volumes_Å3": {"Pt": 16.8, "Cu": 11.4, "Au": 17.1}}, "ground_state": {"method": "r²SCAN", "program": "our DFT code", "energy_above_hull_meV_per_atom": 59, "magnetic_order": "none"}, "run_times": {"this_property": ["Our DFT code, r²SCAN single point with Bader charges (9 atoms, 576 k-points): 24 s on 16 vCPUs (Intel Xeon)."]}}